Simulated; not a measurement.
{"reaction": "[In(tBu)3]2 → 2 In(tBu)3", "what": "Splitting the dimer of tris(tert-butyl)indium, in the gas", "ligands": {"tBu": "tert-butyl"}, "about": "Each species is calculated as one uncharged molecule in vacuum, in its lowest form found, whatever its form in a real solid, liquid or vapour. Molecules are chosen to fill series, and some have never been made.", "series": ["Splitting the dimer of M(tBu)3, in the gas", "Splitting the dimer of InZ3, in the gas"], "method": {"program": "The DFT code, in Gaussian basis sets, with all electrons and scalar relativity (X2C).", "structures": "Shapes, conformers and spins were searched with the learned potential OrbMol-v2. The lowest few of each spin were then relaxed in PBE0-D3(BJ), which also gave the harmonic vibrations. That used x2c-TZVPPall on C and H, and the energies' basis on other atoms.", "energies": "Single points on those structures, each with a search for lower electronic states, in x2c-TZVPPall (quadruple zeta from K on) with added diffuse functions, and with no counterpoise correction. Open shells are unrestricted, and so is a singlet where that lowers it. Each species has the spin that is lowest in ωB97M-V, which is the main method. ωB97M(2) is a double hybrid.", "thermal_terms": "An ideal gas at 1 bar, of rigid rotors with PBE0-D3(BJ)'s unscaled harmonic vibrations. The entropy of modes under about 100 cm⁻¹ is damped by Grimme's formula. Only one conformer counts, so entropies and free energies of floppy molecules are rough. All the methods share these terms, and the spin–orbit shift.", "charges_and_bond_orders": "Intrinsic charges and spin populations come from the DFT code's own form of intrinsic atomic orbitals, and bond orders are Wiberg–Mayer indices in similar orbitals.", "spin_orbit_coupling": "Its shift is that of self-consistent two-component PBE0, in a triple-zeta basis with spin–orbit core potentials on heavy atoms. A light degenerate radical has its first-order lowering instead, and a free F, Cl or Br atom has its hydride's shift plus that lowering (an atom's from the DFT code's built-in PBE atom)."}, "check_against_measurements": "On 20 measured enthalpies of splitting dimers (halides of Li, Na, K, Al, Ga, In, Sn and Fe, and Al2Me6), ωB97M-V is off by a mean of 5 kJ/mol (3.1%), and passes the marks that were set beforehand. Its changes between like molecules are 14% off, and 28 of the 28 clear ones have the right sign. The other methods' mean errors are PBE0-D3(BJ) 3.7%, r²SCAN-D4 3.7%, ωB97M(2) 2.9%, CCSD(T) 1.5% on 12. CCSD(T)'s leaves out 2 cases with a free Cu atom or opposed spins, withheld by a rule made after this check showed that such values can be far off.", "check_of_the_search": "Of 139 random reactions that were searched again, with 2.5 times the effort and other random starts, 0 of 263 species and 2 of 32 saddles came out over 4 kJ/mol lower. The largest fall in a barrier was 41 kJ/mol (13%). The reaction enthalpies moved by a mean of 0.1 kJ/mol (0.04%). That leaves out 1 whose repeat hadn't ended.", "products_less_reactants": {"enthalpy_at_298_K_kJ_per_mol": {"ωB97M-V": 45.5, "PBE0-D3(BJ)": 40.1, "r²SCAN-D4": 39.3, "ωB97M(2)": 39.6}, "agreement": "The 4 values agree on its sign. They span 6 kJ/mol, or 14% of ωB97M-V's.", "its_parts_kJ_per_mol": {"ωB97M-V electronic energy": 51.3, "spin–orbit shift": -0.1, "PBE0-D3(BJ) zero-point energy": -3.8, "heating to 298 K": -1.9}, "PBE0-D3(BJ)_entropy_at_298_K_J_per_mol_K": 192, "ωB97M-V_Gibbs_energy_at_1_bar_kJ_per_mol": {"298 K": -12, "500 K": -55, "700 K": -98}, "D3(BJ)_dispersion's_part_of_PBE0's_value_kJ_per_mol": 44.7}, "ceilings_on_the_rate": {"method": "A rough ceiling, as no path was searched: the equilibrium constant, times the rate at which the two products would rejoin if every collision of hard spheres 5 Å across did so, and at most kT/h. A barrier to rejoining, a change of spin or the need to line up makes the real rate lower, perhaps by powers of ten. It's the forward rate alone, in the high-pressure limit, so a small molecule at a reactor's pressure can be far slower, and a surface far faster. The rates aren't checked against measurements, and an error of 10 kJ/mol changes one 8-fold at 300 °C. The methods share their entropies, whose error can be tenfold too, and isn't in the spread.", "200 °C": "In every method it's at the cap that kT/h sets, 10^13.0 per s, so the energies don't limit it.", "300 °C": "In every method it's at the cap that kT/h sets, 10^13.1 per s, so the energies don't limit it.", "400 °C": "In every method it's at the cap that kT/h sets, 10^13.1 per s, so the energies don't limit it."}, "species": [{"species": "[In(tBu)3]2", "name": "tris(tert-butyl)indium dimer", "formula": "C24H54In2", "spin": "singlet", "starts_relaxed": {"by the learned potential": 76, "by DFT, until clearly higher": 3}, "in_PBE0-D3(BJ)": {"bonds_to_the_centre": [{"ligand": "tBu", "count": 2, "distances_Å": {"In–C": 2.229}, "bond_order": 0.75, "relaxed_force_constant_N_per_m": 148, "ligand's_intrinsic_charge_e": -0.25}, {"ligand": "tBu", "count": 4, "distances_Å": {"In–C": 2.219}, "bond_order": 0.77, "relaxed_force_constant_N_per_m": 153, "ligand's_intrinsic_charge_e": -0.27}], "angles_degrees": {"C–In–C": [116, 119, 123]}, "distance_between_the_centres_Å": 5.195, "bond_order_between_the_centres": 0.0, "centre's_charge_e": {"intrinsic": 0.78, "Bader": 1.17}, "dipole_moment_D": 0.12, "highest_filled_level_eV": -5.93, "orbital_gap_eV": 5.22, "zero_point_energy_kJ_per_mol": 1896.9, "entropy_at_298_K_J_per_mol_K": 989, "strongest_harmonic_infrared_bands_[cm⁻¹,km/mol]": [[2972, 222], [2981, 1363], [3061, 151], [3071, 259], [3108, 195]], "atoms_Å": "In 0.000 0.000 0.000; C -1.912 0.745 2.361; C -1.955 -0.054 1.068; C -3.043 0.520 0.171; C -2.293 -1.505 1.386; H -2.882 0.689 2.878; H -1.697 1.802 2.190; H -1.158 0.365 3.055; H -2.845 1.585 -0.011; H -3.116 0.000 -0.788; H -4.027 0.456 0.658; H -2.372 -2.122 0.488; H -1.550 -1.967 2.041; H -3.260 -1.566 1.907; C 0.740 -2.865 -0.636; C 0.371 -1.633 -1.457; C 1.525 -1.287 -2.386; C -0.866 -1.935 -2.288; H 1.637 -2.708 -0.030; H -0.067 -3.177 0.033; H 0.950 -3.716 -1.302; H 1.315 -0.405 -2.996; H 2.453 -1.102 -1.840; H 1.718 -2.121 -3.078; H -1.148 -1.096 -2.930; H -0.676 -2.792 -2.952; H -1.732 -2.192 -1.674; C 2.696 0.402 1.279; C 1.679 1.314 0.600; C 2.322 1.964 -0.616; C 1.242 2.397 1.574; H 3.572 0.985 1.600; H 3.062 -0.383 0.611; H 2.292 -0.081 2.175; H 1.642 2.649 -1.128; H 2.668 1.231 -1.348; H 3.198 2.553 -0.306; H 2.109 3.004 1.876; H 0.512 3.079 1.133; H 0.803 1.985 2.485; In -3.915 2.875 -1.843; C -1.838 3.859 -3.839; C -2.194 2.520 -3.204; C -2.531 1.516 -4.295; C -0.995 2.011 -2.418; H -0.981 3.745 -4.520; H -2.663 4.265 -4.433; H -1.561 4.612 -3.097; H -3.376 1.841 -4.907; H -2.778 0.532 -3.890; H -1.674 1.382 -4.973; H -1.204 1.011 -2.015; H -0.720 2.675 -1.595; H -0.113 1.909 -3.068; C -4.179 5.715 -0.850; C -3.647 4.411 -0.264; C -4.433 4.066 0.992; C -2.180 4.584 0.098; H -5.240 5.651 -1.108; H -3.634 6.023 -1.747; H -4.077 6.532 -0.119; H -4.087 3.138 1.455; H -5.502 3.961 0.797; H -4.313 4.861 1.743; H -1.753 3.675 0.532; H -2.063 5.379 0.849; H -1.566 4.862 -0.762; C -6.900 2.308 -1.209; C -5.902 2.031 -2.323; C -5.809 0.530 -2.556; C -6.372 2.715 -3.602; H -7.890 1.910 -1.479; H -6.608 1.838 -0.267; H -7.024 3.378 -1.022; H -5.118 0.278 -3.363; H -5.492 -0.009 -1.660; H -6.795 0.131 -2.838; H -7.362 2.332 -3.895; H -5.698 2.531 -4.443; H -6.474 3.798 -3.484"}}, {"species": "In(tBu)3", "name": "tris(tert-butyl)indium", "formula": "C12H27In", "spin": "singlet", "starts_relaxed": {"by the learned potential": 32, "by DFT, until clearly higher": 2}, "in_PBE0-D3(BJ)": {"bonds_to_the_centre": [{"ligand": "tBu", "count": 3, "distances_Å": {"In–C": 2.217}, "bond_order": 0.76, "relaxed_force_constant_N_per_m": 153, "ligand's_intrinsic_charge_e": -0.27}], "angles_degrees": {"C–In–C": [120]}, "centre's_charge_e": {"intrinsic": 0.81, "Bader": 1.16}, "dipole_moment_D": 0.13, "highest_filled_level_eV": -5.92, "orbital_gap_eV": 4.85, "zero_point_energy_kJ_per_mol": 946.5, "entropy_at_298_K_J_per_mol_K": 591, "strongest_harmonic_infrared_bands_[cm⁻¹,km/mol]": [[2979, 811], [3059, 73], [3069, 173], [3095, 69], [3109, 138]], "atoms_Å": "In 0.000 0.000 0.000; C 2.375 -1.825 0.798; C 2.162 -0.476 0.126; C 2.797 0.618 0.976; C 2.817 -0.489 -1.247; H 1.942 -2.647 0.221; H 1.948 -1.860 1.802; H 3.451 -2.035 0.894; H 2.373 0.662 1.983; H 2.692 1.610 0.525; H 3.876 0.434 1.090; H 3.897 -0.673 -1.150; H 2.413 -1.275 -1.889; H 2.698 0.462 -1.773; C -0.486 -0.084 -3.059; C -0.838 0.816 -1.883; C -2.349 0.973 -1.803; C -0.200 2.186 -2.086; H -0.872 0.348 -3.995; H 0.592 -0.206 -3.180; H -0.927 -1.080 -2.965; H -2.732 1.428 -2.729; H -2.657 1.617 -0.976; H -2.857 0.013 -1.683; H -0.441 2.881 -1.276; H -0.567 2.643 -3.017; H 0.889 2.130 -2.166; C -2.574 -0.766 1.550; C -1.251 -0.067 1.830; C -0.539 -0.775 2.972; C -1.518 1.382 2.224; H -2.437 -1.813 1.268; H -3.141 -0.277 0.756; H -3.204 -0.758 2.453; H -0.346 -1.827 2.749; H 0.418 -0.308 3.220; H -1.158 -0.745 3.881; H -0.597 1.925 2.459; H -2.044 1.936 1.442; H -2.148 1.420 3.125"}}], "notes_on_the_results": {"remarks": ["The lowest dimer found is a loose pair, with no bonded bridge."]}, "run_times": ["search over shapes, conformers and spins, with the learned potential OrbMol-v2, 2 runs (40 to 80 atoms): 335 to 2,641 s each on 4 vCPUs (AMD EPYC).", "PBE0-D3(BJ) relaxations and vibrations, in the DFT code (80 atoms): 191 s on one H200.", "single points in four functionals, with PBE0's charges and bond orders, in the DFT code (80 atoms): 62 s on one H200.", "PBE0-D3(BJ) relaxations and vibrations, in the DFT code (40 atoms): 486 s on 16 vCPUs (AMD EPYC).", "single points in four functionals, with PBE0's charges and bond orders, in the DFT code (40 atoms): 528 s on 16 vCPUs (Intel Xeon).", "PBE0 single points without and with spin–orbit coupling, in the DFT code (80 atoms): 146 s on 32 vCPUs (Intel Xeon).", "PBE0 single points without and with spin–orbit coupling, in the DFT code (40 atoms): 37 s on 16 vCPUs (AMD EPYC)."]}